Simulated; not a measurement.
{"formula": "TmNiGa4", "space_group": "Cmcm", "property": "orbital make-up of the electronic states", "method": {"name": "r²SCAN, with Löwdin's projections of the states", "program": "our DFT code", "known_error": "In our tests on 61 crystals, our DFT code and VASP agreed within 0.05 eV on a centre and 1 point on a share nine times in ten, but another choice of orbitals often changes a share by 10 to 60% of itself, and typically moves a centre by 0.1 eV, or by 0.3 for an early metal's d and 0.7 for a metal's p."}, "notes": ["Our DFT code projects the states on free atoms' orbitals, made orthogonal by Löwdin's method, and our own script averages over energy, so counts and shares are approximate.", "A shell's centre is the mean energy of the middle 80% of its filled states, over all its element's atoms, and its marks are the means around their 10% and 90% points. Its count includes its share of the bonds, so a formally empty shell has one too.", "Energies are from the Fermi level, and states are counted down to −12 eV, or −17 for Tm 5d, Ga 4s and Ga 4p. A shell may have gaps between its marks, so its centre is a mean and needn't be a level. Weight in a distant band can pull a mark far out, and the centre too.", "Densities of states are of both spins, and are converged to about 5%, except beside narrow peaks and in dips. Those at the Fermi level are averaged over about 0.1 eV, so beside a steep edge they take in its tail.", "The rest of the states lies in shells that aren't named, such as most elements' outer s, or in no orbital, as between the atoms. Most metals' empty p shells aren't projected on, so their neighbours' counts and shares take in part of that weight.", "The d shell of Tm is wide enough to take in part of the neighbours' states, so its weight in the filled states and at the Fermi level can be too high.", "The remaining notes are on the crystal's structure and ground state.", "Tm is calculated as trivalent, with its 4f electrons held in the core, so their moment and levels are left out. Its PAW file is pslibrary's, regenerated with an added f projector that was set by agreement with VASP."], "structure": {"cell": {"a": 4.026, "b": 14.965, "c": 6.541}, "sites": [["Tm", "4c", 0, 0.3788, 0.25], ["Ni", "4c", 0, 0.7248, 0.25], ["Ga", "4a", 0, 0, 0], ["Ga", "4c", 0, 0.5695, 0.25], ["Ga", "8f", 0, 0.1848, 0.0516]], "relaxed_in": "r²SCAN", "starting_structure": "a calculated one from the Materials Project"}, "values": {"filled_shells": {"Tm 5d": {"electrons_per_atom": 2.3, "centre_eV": -3.08, "lower_mark_eV": -7.5, "upper_mark_eV": -0.6}, "Ni 3d": {"electrons_per_atom": 8.9, "centre_eV": -2.47, "lower_mark_eV": -3.8, "upper_mark_eV": -1.4}, "Ga 4s": {"electrons_per_atom": 1.1, "centre_eV": -6.75, "lower_mark_eV": -10.4, "upper_mark_eV": -2.4}, "Ga 4p": {"electrons_per_atom": 2.1, "centre_eV": -3.92, "lower_mark_eV": -8.8, "upper_mark_eV": -1.0}}, "states_at_the_fermi_level_per_eV_per_atom": 0.28, "mean_states_per_eV_per_atom_in_ranges_from_the_fermi_level": {"−1.5 to 0 eV": 0.38, "−0.3 to 0 eV": 0.29, "0 to 0.3 eV": 0.23, "0 to 1.5 eV": 0.32}, "shares_at_the_fermi_level_percent": {"Ga 4p": 44, "Tm 5d": 24, "Ni 3d": 17, "Ga 4s": 11, "the rest": 4}, "states_at_the_fermi_level_per_eV_per_atom_of_its_element": {"Tm 5d": 0.4, "Ni 3d": 0.29, "Ga 4s": 0.047, "Ga 4p": 0.19}}, "ground_state": {"method": "r²SCAN", "program": "our DFT code", "energy_above_hull_meV_per_atom": 0, "magnetic_order_without_4f_moments": "none"}, "notes_on_the_results": {"notes": ["Within 1.5 eV of the Fermi level the density of states, per eV and atom and averaged over about 0.1 eV, is highest (0.70) at the lower end of that range. Within 1.5 eV of the Fermi level it is lowest (0.22) at +0.25 eV."]}, "run_times": {"this_property": ["Our DFT code, r²SCAN single point with density of states (12 atoms, 486 k-points, 2,890-point k-mesh for the density of states): 59 s on 16 vCPUs (AMD EPYC)."]}}